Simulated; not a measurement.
{"formula": "ScMn2Pd8", "space_group": "C2/m", "property": "magnetic ground state among collinear orders", "method": {"name": "r²SCAN", "program": "dft", "known_error": "On metals of V to Ni other than oxides and halides in our tests, it told rightly whether a magnet has a net moment or is an antiferromagnet in 82 of 96, made strong magnets' net moments 14% too large on average, and gave moments to 13 of 22 that have no magnetic order. Its competing phases and elements may have used any of our builds. Put on one zero, their energies agreed within 0.13 meV per atom in nine of ten, but about one magnetic run in fifty ended in another state."}, "notes": ["The moments are spins alone, and a site's is that within a sphere whose radius is about 0.4 of its atom's shortest bond.", "A label such as Pd3 counts that element's sites, in the structure's order.", "Plain r²SCAN's moments in the antiferromagnetic metals that we tested were about right where the measured ones are large, but 1 to 2 μB too high where those are about 2 μB or less. Plain r²SCAN also gives moments, small or large, to many metals that have no magnetic order."], "caution": "Some of these results are doubtful; see the notes after them.", "structure": {"cell": {"a": 14.031, "b": 4.001, "c": 6.211, "beta": 106.11}, "sites": [["Sc", "2a", 0, 0, 0], ["Mn", "4i", 0.2749, 0, 0.3526], ["Pd", "4i", 0.0967, 0, 0.4616], ["Pd", "4i", 0.1816, 0, 0.9173], ["Pd", "4i", 0.3588, 0, 0.8077], ["Pd", "4i", 0.4561, 0, 0.2741]], "relaxed_in": "r²SCAN", "starting_structure": "a calculated one from the Alexandria database"}, "values": {"magnetic_order": "antiferromagnetic", "kind_of_order_is_decided_in_this_method": true, "net_moment_μB_per_formula_unit": 0.0, "site_moments_μB": {"Mn": [4.14, -4.14], "Pd3": [0.03, -0.03]}, "list_of_orders": [{"order": "the ground state's order (spins opposed in all of the Mn–Mn pairs at 2.97 Å, all at 4.66 Å and all at 6.04 Å)", "energy_meV_per_magnetic_atom": -67}, {"order": "spins opposed in all of the Mn–Mn pairs at 2.97 Å, all at 4.66 Å and none at 6.04 Å", "energy_meV_per_magnetic_atom": -56}, {"order": "spins opposed in all of the Mn–Mn pairs at 2.97 Å, none at 4.66 Å and all at 6.04 Å", "energy_meV_per_magnetic_atom": -55}, {"order": "spins opposed in all of the Mn–Mn pairs at 2.97 Å, none at 4.66 Å and none at 6.04 Å", "energy_meV_per_magnetic_atom": -49}, {"order": "parallel spins", "energy_meV_per_magnetic_atom": 0}]}, "ground_state": {"method": "r²SCAN", "program": "dft", "energy_above_hull_meV_per_atom": 30}, "notes_on_the_results": {"notes": ["By their coarse meshes of k-points, the list's energies can be several meV off.", "Spins are opposed in all of the Mn–Mn pairs at 2.92 Å and in none at 4.00 Å. The spins form alternating (001) layers, 1.8 to 4.2 Å apart.", "This is the lowest state found from 12 collinear starts. The list's distances and energies, per Mn, are from rougher runs with fewer k-points, on the structure relaxed from parallel spins. With the two compared states relaxed and with the full k-points, this state lies 68 meV per Mn below parallel spins. The list leaves out further states, from −26 up."]}}